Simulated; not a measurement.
{"formula": "Na2CoPdO4", "space_group": "P2/m", "property": "effective masses", "method": {"name": "r²SCAN+U without spin–orbit coupling or phonons, as the bare bands' conductivity masses, averaged over each edge's carriers at 300 K", "program": "The DFT code and BoltzTraP2 26.3.1", "known_error": "We have no test on magnets, whose masses depend strongly on the functional and the U."}, "notes": ["A carrier's mass is the harmonic mean over directions.", "The distance to the next band is the least at one k-point, among the states within 0.1 eV of the edge.", "A density-of-states mass is that of one band with both spins which would hold as many carriers.", "The moments are held in their order, which a real crystal may have lost at 300 K. Another order, even of nearly the same energy, can halve or double a heavy mass.", "These masses can depend strongly on the U, and with the same U two codes differed by a quarter in one of our tests. Real carriers in such a crystal may hop as small polarons, which are left out.", "Coordinates of k are in the reciprocal axes of the conventional cell.", "The remaining notes are on the crystal's structure and ground state.", "r²SCAN+U can choose the wrong magnetic order, or give one to a crystal that really has none."], "caution": "Some of these results are doubtful; see the notes after them.", "structure": {"cell": {"a": 5.462, "b": 2.959, "c": 5.556, "beta": 111.28}, "sites": [["Na", "1a", 0, 0, 0], ["Na", "1e", 0.5, 0.5, 0], ["Co", "1f", 0, 0.5, 0.5], ["Pd", "1g", 0.5, 0, 0.5], ["O", "2m", 0.2038, 0, 0.7082], ["O", "2n", 0.2461, 0.5, 0.3136]], "relaxed_in": "r²SCAN+U (U = 2.3 eV on Co)", "starting_structure": "a calculated one from the Alexandria database"}, "values": {"electron_mass_mₑ": 0.88, "electron_masses_by_direction_mₑ": {"at 3° from a": 0.41, "along b": 1.6, "at 3° from the normal to the ab plane": 3.0}, "electron_density_of_states_mass_mₑ": 0.74, "effective_density_of_conduction_states_at_300_K_per_cm3": 1.6e+19, "conduction_bottom_at": "zone-boundary point k = (0.5, 0, −0.5)", "distance_to_the_next_conduction_band_of_its_spin_eV": 1.02, "distance_to_the_conduction_bottom_of_the_other_spin_eV": 0.37, "hole_mass_mₑ": 2.2, "hole_masses_by_direction_mₑ": {"along a": 1.2, "along b": 2.1, "normal to the ab plane": 24}, "hole_density_of_states_mass_mₑ": 2.2, "effective_density_of_valence_states_at_300_K_per_cm3": 8e+19, "valence_top_at": "zone-boundary point k = (0.5, 0.5, −0.5)", "distance_to_the_next_valence_band_of_its_spin_eV": 1.53, "distance_to_the_valence_top_of_the_other_spin_eV": 1.18}, "ground_state": {"method": "r²SCAN+U", "program": "dft", "energy_above_hull_meV_per_atom": 87, "magnetic_order": "ferromagnetic"}, "notes_on_the_results": {"notes": ["The gap of these bands, 0.30 eV, is well under HSE06's, 1.57, but HSE06 can overstate the gaps of such compounds, so either may be the nearer.", "The real crystal may be a metal, without these band edges.", "The remaining notes are on the crystal's structure and ground state.", "The gap depends on the magnetic order: on the k-points of the final runs in r²SCAN+U, an order with opposed spins at +1.7 meV per Pd has a gap about 0.4 eV wider than the given order's.", "The crystal has moments on Pd, which has no U, and in our tests on such compounds the gap in r²SCAN+U was typically a third of HSE06's."]}, "run_times": {"this_property": ["r²SCAN+U single point with band energies, 5 runs (8 atoms, 480 k-points, spin-polarised): from 10 s (bands at 259 k-points) to 22 s (bands at 287 k-points) on 16 vCPUs, summing to 72 s.", "BoltzTraP2, band interpolation and Boltzmann transport (8 atoms, 3 bands, 686 irreducible k-points): 12 s on 4 vCPUs (Intel Xeon).", "Together these used 20 vCPU-minutes."]}}